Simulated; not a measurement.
{"formula": "Sr2Ir4InSb3", "space_group": "P-4m2", "property": "relaxed structure and formation energy", "method": {"name": "r²SCAN", "program": "our DFT code", "known_error": "On compounds other than oxides and halides in our tests, it missed measured formation enthalpies by 0.06 eV per atom and volumes by 1.6% on average. Its competing phases and elements may have used any of our builds. Put on one zero, their energies agreed within 0.13 meV per atom in nine of ten, but about one magnetic run in fifty ended in another state."}, "notes": ["A learned potential took the relaxation's first steps, and DFT finished it. No distortion of lower symmetry was looked for, except any that an order of spins or orbitals brings, so the crystal may be unstable against one.", "The values with spin–orbit coupling rest on a further run, with no atom moved. All the others leave it out. In our tests on six compounds, our DFT code and VASP differed by 0.01 eV per atom on average in the coupling's effect on the formation energy.", "The hull is built from a list of measured and predicted phases of these elements, in the same method. Most of those were relaxed by a learned potential and then loosely by DFT, which in a few left the potential's cell as it was.", "In our tests the cohesive energies of 22 transition metals missed by 0.4 eV per atom on average, and a compound carries its elements' errors in proportion.", "The states at the Fermi level are averaged over about 0.1 eV.", "A label such as Ir1 counts that element's sites, in the structure's order.", "Our list of phases has no other structure of this formula, so none was compared."], "values": {"formation_energy_eV_per_atom": -0.563, "energy_above_hull_meV_per_atom": 27, "cohesive_energy_eV_per_atom": 4.77, "band_gap_eV": 0.0, "states_at_fermi_level_per_eV_per_atom": 0.48, "unenhanced_sommerfeld_coefficient_mJ_per_K2_per_mol_of_atoms": 1.13, "density_g_per_cm3": 10.8, "volume_Å3_per_atom": 21.9, "magnetic_order": "none", "formation_energy_with_spin_orbit_eV_per_atom": -0.543, "band_gap_with_spin_orbit_eV": 0.0, "states_at_fermi_level_with_spin_orbit_per_eV_per_atom": 0.5, "dimensions_of_bonding": 3, "is_polar": false, "nearest_neighbours_Å": {"Ir–Sb": 2.58, "Ir–In": 2.67, "Sr–Ir": 3.4}, "neighbours": {"Sr": "8 Ir (4 at 3.40 and 4 at 3.55 Å), 6 Sb (4 at 3.41 and 2 at 3.54 Å) and 2 In at 3.54 Å [1 more Sb at 4.22 Å]", "Ir1 and Ir2": "4 Sb at 2.66 Å, 4 Ir at 3.15 Å and 4 Sr at 3.55 Å", "Ir3": "3 Sb (1 at 2.58 and 2 at 2.67 Å), 2 In at 2.67 Å and 4 Sr at 3.40 Å", "In": "4 Ir at 2.67 Å, 4 Sb at 3.15 Å and 4 Sr at 3.54 Å [distorted cuboctahedron]", "Sb1": "4 Ir at 2.67 Å, 4 In at 3.15 Å and 4 Sr at 3.54 Å [distorted cuboctahedron]", "Sb2": "5 Ir (1 at 2.58 and 4 at 2.66 Å) and 4 Sr at 3.41 Å"}, "lowest_mixture_of_other_formulas": [{"formula": "Sr11InSb9", "space_group": "Iba2", "share_of_atoms": 0.382, "formation_energy_eV_per_atom": -1.223, "structure_is_from": "the Materials Project"}, {"formula": "Ir", "share_of_atoms": 0.291}, {"formula": "IrSb2", "space_group": "P2_1/c", "share_of_atoms": 0.204, "formation_energy_eV_per_atom": -0.434, "structure_is_from": "the Materials Project"}, {"formula": "IrIn2", "space_group": "Fm-3m", "share_of_atoms": 0.123, "formation_energy_eV_per_atom": -0.282, "structure_is_from": "Alexandria"}], "energy_above_that_mixture_meV_per_atom": 27}, "structure": {"cell": {"a": 4.455, "c": 11.033}, "sites": [["Sr", "2g", 0, 0.5, 0.2504], ["Ir", "1a", 0, 0, 0], ["Ir", "1b", 0.5, 0.5, 0], ["Ir", "2g", 0, 0.5, 0.6342], ["In", "1c", 0.5, 0.5, 0.5], ["Sb", "1d", 0, 0, 0.5], ["Sb", "2g", 0, 0.5, 0.8677]], "relaxed_in": "r²SCAN", "before_relaxation": {"source": "a calculated one from the Alexandria database", "space_group": "P-4m2", "cell": {"a": 4.487, "c": 11.124}, "sites": [["Sr", "2g", 0, 0.5, 0.2497], ["Ir", "1a", 0, 0, 0], ["Ir", "1b", 0.5, 0.5, 0], ["Ir", "2g", 0, 0.5, 0.6344], ["In", "1c", 0.5, 0.5, 0.5], ["Sb", "1d", 0, 0, 0.5], ["Sb", "2g", 0, 0.5, 0.8679]]}}, "notes_on_the_results": {"notes": ["The formation energy is relative to fcc Sr (ferromagnetic in r²SCAN, unlike the real metal; the moments lower that metal by about 8 meV per Sr atom), fcc Ir, tetragonal In and rhombohedral Sb.", "No lower state came from starting with parallel or opposed spins."]}, "run_times": {"relaxation_and_ground_state": ["The learned potential PET-MAD, first guess at the structure, which DFT may not use (10 atoms): 12 s on 4 vCPUs (AMD EPYC).", "Our DFT code, r²SCAN single point, 11 runs: from 13 s (10 atoms, 144 k-points, light settings) to 42 s (20 atoms, 72 k-points, spin-polarised, light settings) on 4 vCPUs (AMD EPYC), summing to 4.5 min.", "Our DFT code, r²SCAN single point (20 atoms, 72 k-points, spin-polarised, light settings): 21 s on 16 vCPUs (AMD EPYC).", "Our DFT code, r²SCAN relaxation (10 atoms, 196 k-points, 6 steps): 15 s on 16 vCPUs (AMD EPYC).", "Our DFT code, r²SCAN single point with band energies (10 atoms, 196 k-points, bands at 121 k-points): 15 s on 16 vCPUs (AMD EPYC).", "Our DFT code, r²SCAN single point with density of states (10 atoms, 147 k-points, 1,176-point k-mesh for the density of states): 11 s on 16 vCPUs (AMD EPYC).", "Our DFT code, r²SCAN+SOC single point with density of states (10 atoms, 147 k-points, 1,176-point k-mesh for the density of states): 48 s on 16 vCPUs (AMD EPYC).", "Together these used 48 vCPU-minutes."]}}